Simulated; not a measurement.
{"formula": "K2AtBr5", "space_group": "P-1", "property": "relaxed structure and formation energy", "method": {"name": "r²SCAN+rVV10", "program": "dft", "known_error": "On compounds with a large volume per atom in our tests, it missed measured formation enthalpies by 0.06 eV per atom and volumes by 1.7% on average."}, "notes": ["A learned potential took the relaxation's first steps, and DFT finished it. No distortion of lower symmetry was looked for, except any that an order of spins or orbitals brings, so the crystal may be unstable against one.", "The values with spin–orbit coupling rest on a further run, with no atom moved. All the others leave it out.", "The hull is built from a list of measured and predicted phases of these elements, in the same method. Most of those were relaxed by a learned potential and then loosely by DFT, which in a few left the potential's cell as it was.", "A label such as Br1 counts that element's sites, in the structure's order.", "The formation energy is relative to bcc K, solid At₂ (a calculated form, as the solid has never been made) and solid Br₂.", "Our list of phases has no other structure of this formula, so none was compared.", "Nearly all the compounds of At from which the hull is built are copies of like elements' compounds, so a missing competing phase is likelier than usual.", "Spin–orbit coupling, left out unless a result names it, is strong in At. In our r²SCAN tests it raised four astatides' formation energies by 0.2 eV per At atom, lowered KAtF₄'s by as much, and narrowed the astatides' gaps by up to 0.9 eV.", "Astatine has no stable isotope, so this crystal is radioactive.", "The gap of a halide in r²SCAN+rVV10 is typically 25 to 35% too narrow, by our tests.", "With spin–orbit coupling a gap in r²SCAN+rVV10 is usually too narrow, so it needn't be nearer the real one than the gap without."], "structure": {"cell": {"a": 6.144, "b": 6.3, "c": 8.887, "alpha": 110.25, "beta": 98.17, "gamma": 106.51}, "sites": [["K", "2i", 0.3671, 0.6461, 0.2648], ["At", "1a", 0, 0, 0], ["Br", "1g", 0, 0.5, 0.5], ["Br", "2i", 0.1485, 0.3144, 0.8487], ["Br", "2i", 0.4301, 0.7679, 0.6713]], "relaxed_in": "r²SCAN+rVV10", "before_relaxation": {"source": "a guess, made by putting other elements into another crystal's structure, with its cell estimated from like compounds, by learned potentials and a fit to DFT's volumes", "space_group": "P-1", "cell": {"a": 6.224, "b": 6.365, "c": 9.375, "alpha": 104.86, "beta": 99.25, "gamma": 111.37}, "sites": [["K", "2i", 0.3819, 0.6381, 0.2621], ["At", "1a", 0, 0, 0], ["Br", "1g", 0, 0.5, 0.5], ["Br", "2i", 0.1498, 0.3471, 0.8647], ["Br", "2i", 0.4477, 0.7689, 0.6428]]}}, "values": {"formation_energy_eV_per_atom": -1.026, "energy_above_hull_meV_per_atom": 79, "band_gap_eV": 1.83, "gap_is_direct": false, "least_direct_gap_eV": 1.85, "density_g_per_cm3": 3.83, "volume_Å3_per_atom": 37.26, "magnetic_order": "none", "formation_energy_with_spin_orbit_eV_per_atom": -1.033, "band_gap_with_spin_orbit_eV": 1.33, "least_direct_gap_with_spin_orbit_eV": 1.38, "dimensions_of_bonding": 3, "is_polar": false, "nearest_neighbours_Å": {"Br–Br": 2.59, "At–Br": 2.78, "K–Br": 3.25}, "neighbours": {"K": "7 Br at 3.25 to 3.43 Å and 1 At at 3.72 Å", "At": "2 Br at 2.78 Å (180° apart) and 2 K at 3.72 Å", "Br1": "2 Br at 2.59 Å (180° apart) and 2 K at 3.43 Å", "Br2": "1 At at 2.78 Å and 3 K (1 at 3.25, 1 at 3.29 and 1 at 3.39 Å)", "Br3": "1 Br at 2.59 Å and 3 K (1 at 3.35, 1 at 3.36 and 1 at 3.37 Å)"}, "lowest_mixture_of_other_formulas": [{"formula": "KAtBr4", "space_group": "I4/mcm", "share_of_atoms": 0.75, "formation_energy_eV_per_atom": -0.813, "structure_is_by_analogy": true}, {"formula": "KBr", "space_group": "Fm-3m", "share_of_atoms": 0.25, "formation_energy_eV_per_atom": -1.979, "structure_is_from": "the Materials Project"}], "energy_above_that_mixture_meV_per_atom": 79}, "notes_on_the_results": {"notes": ["No moments survive from a start with parallel spins.", "The band gap is indirect, from a point near k = (0.23, −0.37, 0.49) to a point near k = (0.29, 0.05, −0.12). The least direct gap lies at a point near k = (0.19, 0.03, 0.09). Here k is in the reciprocal axes of the conventional cell."]}, "run_times": {"relaxation_and_ground_state": ["The learned potential PET-MAD, first guess at the structure, which DFT may not use (8 atoms): 9 s on 4 vCPUs (AMD EPYC).", "r²SCAN+rVV10 single point (8 atoms, 40 k-points, spin-polarised): 23 s on 16 vCPUs (Intel Xeon).", "r²SCAN+rVV10 single point (8 atoms, 24 k-points): 22 s on 4 vCPUs (Intel Xeon).", "r²SCAN+rVV10 relaxation, unconverged (8 atoms, 40 k-points, 30 steps): 3.2 min on 16 vCPUs (Intel Xeon).", "r²SCAN+rVV10 relaxation, 2 runs (8 atoms): 9 s (40 k-points, 2 steps) and 3.9 min (144 k-points, 14 steps) on 16 vCPUs.", "r²SCAN+rVV10 single point with band energies, 2 runs (8 atoms, 40 k-points): 14 s (bands at 146 k-points) and 14 s (bands at 82 k-points) on 16 vCPUs (Intel Xeon).", "r²SCAN+rVV10 single point with band energies (8 atoms, 40 k-points, bands at 30 k-points): 38 s on 4 vCPUs (Intel Xeon).", "r²SCAN+rVV10+SOC single point with band energies, 2 runs (8 atoms, 24 k-points): 34 s (bands at 16 k-points) and 9.7 min (with a search for the band edges over many further k-points) on 16 vCPUs (Intel Xeon).", "Together these used 5.0 vCPU-hours."]}}